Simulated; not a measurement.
{"title": "Ligand's substitution by a radical, on α-cristobalite SiO₂(101) with 4.9 single silanols per nm²: first GaMe₃ binds at O–H and loses Me as CH₄; and in this step the radical OH replaces the grafted group's Me, which leaves as a radical", "sort": "ligand's substitution by a radical", "process": "Steps of this sort occur in a plasma's half-cycle of atomic layer deposition. These molecules and this surface are one of many combinations that were calculated for comparison, and need not be a working process.", "equation": "O–GaMe₂* + OH → O–GaMe(OH)* + Me", "notation": "A star marks what is bound to the surface. The atoms before a grafted atom count the surface's hydrogens that its ligands have taken, and it may be bonded to more. Me is methyl.", "surface": "α-cristobalite SiO₂(101) with 4.9 single silanols per nm², carrying the product of O–H* + GaMe₃ → O–GaMe₂* + CH₄. Its Ga atom is bonded to one O and one OH of the face's own", "molecules": ["GaMe₃, trimethylgallium (TMGa)", "OH, hydroxyl radical"], "series": [{"series": "on several surfaces: first GaMe₃ binds at X–H and loses Me as CH₄; and in this step the radical OH replaces the grafted group's Me, which leaves as a radical", "what_changes": "the surface", "here": "α-cristobalite SiO₂(101) with 4.9 single silanols per nm²"}, {"series": "on α-cristobalite SiO₂(101) with 4.9 single silanols per nm²: first MMe₃ binds at O–H and loses Me as CH₄; and in this step the radical OH replaces the grafted group's Me, which leaves as a radical", "what_changes": "the central atom M", "here": "Ga"}, {"series": "on α-cristobalite SiO₂(101) with 4.9 single silanols per nm²: first GaL₃ binds at O–H and loses L as HL; and in this step the radical OH replaces the grafted group's L, which leaves as a radical", "what_changes": "the ligand L", "here": "Me"}, {"series": "on α-cristobalite SiO₂(101) with 4.9 single silanols per nm²: first GaMe₃ binds at O–H and loses Me as CH₄; and in this step the radical R replaces the grafted group's Me, which leaves as a radical", "what_changes": "the radical R", "here": "OH"}], "method": {"slab": "The slab was cut from the bulk crystal, with two sheets of tetrahedra. Its lowest layers are held at the bulk's places, and their cut bonds are capped with H. Its top was annealed with the learned potential PET-MAD-S 1.6, and r²SCAN+rVV10 then chose among several forms. The cell has r²SCAN+rVV10's own lattice constants. For this record DFT relaxed all but the 40 held atoms of the slab's 120 (GaSi₃₂C₂H₂₁O₆₄), in a periodic cell of 12.86 by 12.86 Å at 99° (1.63 nm²) that is 25 Å high. Any DFT that went into making the slab beforehand, as for its lattice constants, was done in our DFT code, another plane-wave PAW code.", "dft": "Plane-wave PAW DFT in VASP 6.6.1, with a cutoff of 500 eV, the Γ point alone, Gaussian smearing of 0.01 eV and a dipole correction. Each gas is one molecule in a box, at the same cutoff. The PAW datasets are VASP's C_GW_new, Ga_d, H_GW, O_GW_new and Si, whose projectors are applied in real space on slabs. Structures were converged on r²SCAN+rVV10's own forces, to 0.03 eV/Å unless a doubt says otherwise, by our optimiser, in which a learned potential only chooses the next point, or for some of this step's minima by a preconditioned L-BFGS on DFT's forces alone. Each energy is then a single point from a fresh start, with its total moment held at a whole number. Where a closed shell on a slab had orbitals that polarise easily, or a narrow gap, a start with opposed moments was tried too, and a triplet if that won, if the gap was narrow or, in r²SCAN+rVV10, if one atom had filled and empty levels close together. A molecule with a small gap was tried at other total moments. Other methods began from r²SCAN+rVV10's moments, and on a slab kept an open shell's total. The lowest state is given, and that search can miss a lower one. The values in HSE06-D3(BJ), rev-vdW-DF2 and RPBE are such single points on r²SCAN+rVV10's structures, and not those methods' own minima or saddles. RPBE has no dispersion term, so can put a state that dispersion binds, as it does a large adsorbed molecule, far too high. Short launches in RPBE start each run, seed its spins, and print the charges of r²SCAN+rVV10's orbitals, which they then hold still. Their energies and forces, of which VASP can warn, aren't used.", "search": "The radical was set down by rule at the 2 most open sites, and the path was sought in DFT from there. A wider search, with a learned potential, gave no path that DFT followed without other bonds changing. Each saddle has a negative curvature in DFT, and was followed down on both sides. Another path, or another reaction altogether, may exist.", "zero_point_terms": "They are harmonic, from the vibrations of 14 atoms at and around the reacting bonds, with all the others held. Each is for r²SCAN+rVV10's own states, and needn't suit a method whose value is between others. DFT's are from central differences of 0.03 Å, which soften the turning of an X–H, so that a free H₂'s or HF's reads up to about 200i cm⁻¹. "}, "known_errors": ["This sort of step hasn't been checked against measurements. Where 17 of our saddles' energies from the gas were set against experiments, mostly for small molecules on silicon and metals, r²SCAN+rVV10 was off by 0.38 eV on average (70% of their mean size), and too low in 16. On the same structures the error was 0.30 eV (55%) in rev-vdW-DF2, 0.28 eV (51%) in RPBE. These checks, and any counts of repeated searches, are from calculations in our DFT code, another code. On our DFT code's structures for 81 cases, VASP's barriers and energies differed from that code's by a mean 0.016 eV in r²SCAN+rVV10 (1.4% of their mean size), by 0.009 eV or less in HSE06-D3(BJ) and RPBE (under 1%), and by 0.031 eV in rev-vdW-DF2 (3%). In the 38 quickest of 64 cases that were repeated whole, r²SCAN+rVV10's values differed by a median 0.013 eV (1%). But three of those searches ended with another path or site, and had values up to fourfold, or 1.5 eV, apart.", "In our DFT code, a finer k-mesh moved barriers and reaction energies by under 0.01 eV on average (under 1%), and by 0.17 eV at most.", "Energies are electronic ones, extrapolated to no smearing, with no zero-point, thermal or entropy terms and no spin–orbit coupling. They hold for this slab and coverage, and the slab's size wasn't varied for this case."], "doubts": ["Some of these results are doubtful; see the notes after them."], "reacting_bonds": {"site_and_mechanism": "at the grafted Ga", "bonds_to_form": ["Ga112–O121"], "bonds_to_break": ["Ga112–C113"]}, "outcome": "One saddle was found on the path. The path's largest rise is from the path's start to the products apart.", "values": [{"quantity": "barrier", "definition": "The energy of the saddle less that of the path's start.", "eV": {"r²SCAN+rVV10": 0.11, "HSE06-D3(BJ)": 0.15, "rev-vdW-DF2": 0.02, "RPBE": 0.03}, "agreement": "The slab's 3 methods with dispersion span 0.13 eV, or 118% of r²SCAN+rVV10's value.", "zero_point_term_to_add_eV": {"r²SCAN+rVV10": 0.0}}, {"quantity": "saddle's energy from the gas", "definition": "The energy of the saddle less that of the reactants apart. It's negative where the saddle lies below the gas's level.", "eV": {"r²SCAN+rVV10": -1.63, "HSE06-D3(BJ)": -1.47, "rev-vdW-DF2": -1.77, "RPBE": -1.59}, "agreement": "The slab's 3 methods with dispersion agree on the sign, and span 0.30 eV, or 18% of r²SCAN+rVV10's value. RPBE, without dispersion, has the same sign as r²SCAN+rVV10.", "zero_point_term_to_add_eV": {"r²SCAN+rVV10": 0.06}}, {"quantity": "reverse barrier", "definition": "The energy of the saddle less that of the path's end.", "eV": {"r²SCAN+rVV10": 0.09, "HSE06-D3(BJ)": 0.12, "rev-vdW-DF2": -0.1, "RPBE": -0.15}, "agreement": "The slab's 3 methods with dispersion disagree on the sign, and span 0.22 eV. RPBE, without dispersion, has the opposite sign to r²SCAN+rVV10.", "zero_point_term_to_add_eV": {"r²SCAN+rVV10": 0.05}}, {"quantity": "largest rise", "definition": "Each method's own largest rise from one state to a later one, between the reactants and the products, among the states that it calculated. In r²SCAN+rVV10 it's from the path's start to the products apart.", "eV": {"r²SCAN+rVV10": 0.22, "HSE06-D3(BJ)": 0.23, "rev-vdW-DF2": 0.33, "RPBE": 0.17}, "agreement": "The slab's 3 methods with dispersion span 0.11 eV, or 50% of r²SCAN+rVV10's value.", "zero_point_term_to_add_eV": {"r²SCAN+rVV10": -0.1}}, {"quantity": "adsorption energy, with the surface already a radical", "definition": "The energy of the path's start less that of the reactants apart. In that state the surface already has unpaired spins, so the gas isn't merely adsorbed. That state is only where the aimed path led.", "eV": {"r²SCAN+rVV10": -1.73, "HSE06-D3(BJ)": -1.62, "rev-vdW-DF2": -1.79, "RPBE": -1.61}, "agreement": "The slab's 3 methods with dispersion agree on the sign, and span 0.17 eV, or 10% of r²SCAN+rVV10's value. RPBE, without dispersion, has the same sign as r²SCAN+rVV10.", "zero_point_term_to_add_eV": {"r²SCAN+rVV10": 0.07}}, {"quantity": "reaction energy", "definition": "The energy of the products apart less that of the reactants apart. It's negative where the step releases energy. The surface after was relaxed from this path's end, and may not be in its lowest form.", "eV": {"r²SCAN+rVV10": -1.51, "HSE06-D3(BJ)": -1.39, "rev-vdW-DF2": -1.46, "RPBE": -1.46}, "agreement": "The slab's 3 methods with dispersion agree on the sign, and span 0.12 eV, or 8% of r²SCAN+rVV10's value. RPBE, without dispersion, has the same sign as r²SCAN+rVV10.", "zero_point_term_to_add_eV": {"r²SCAN+rVV10": -0.04}}, {"quantity": "reaction energy to the lowest product found", "definition": "The same equation's energy, to the lowest product of a separate search over sites and conformers, which a learned potential proposed and DFT relaxed. No path to that product was calculated. This case's series take this value. Its route or site, before it relaxed: at the grafted Ga. In it Ga112 is bonded to O98, O121, C113 and O104; O121 is bonded to H122 and Ga112.", "eV": {"r²SCAN+rVV10": -1.72, "HSE06-D3(BJ)": -1.58, "rev-vdW-DF2": -1.7, "RPBE": -1.68}, "agreement": "The slab's 3 methods with dispersion agree on the sign, and span 0.14 eV, or 8% of r²SCAN+rVV10's value. RPBE, without dispersion, has the same sign as r²SCAN+rVV10."}, {"quantity": "reaction energy before anything leaves", "definition": "The energy of the path's end less that of the reactants apart.", "eV": {"r²SCAN+rVV10": -1.72, "HSE06-D3(BJ)": -1.59, "rev-vdW-DF2": -1.67, "RPBE": -1.44}, "agreement": "The slab's 3 methods with dispersion agree on the sign, and span 0.13 eV, or 8% of r²SCAN+rVV10's value. RPBE, without dispersion, has the same sign as r²SCAN+rVV10.", "zero_point_term_to_add_eV": {"r²SCAN+rVV10": 0.02}}, {"quantity": "desorption energy of what leaves", "definition": "The energy of the products apart less that of the path's end. It includes the surface's relaxation afterwards, and no barrier to it was searched for.", "eV": {"r²SCAN+rVV10": 0.21, "HSE06-D3(BJ)": 0.2, "rev-vdW-DF2": 0.21, "RPBE": -0.02}, "agreement": "The slab's 3 methods with dispersion agree on the sign, and span 0.01 eV, or 5% of r²SCAN+rVV10's value.", "zero_point_term_to_add_eV": {"r²SCAN+rVV10": -0.06}}], "rate_constants": {"about": "log₁₀ of rates in s⁻¹ over one saddle at one site, by harmonic transition-state theory. Each takes its method's energies, and r²SCAN+rVV10's quantum vibrations of the atoms that the zero-point terms cover, with those under 50 cm⁻¹ raised to that. The spread is that of the methods with dispersion. It isn't the whole error, since tunnelling, other paths, anharmonic motion and the other atoms' entropy are left out. None is given where a barrier is too low for the theory, or from a molecule that the method binds by under 3kT. They haven't been checked against measurements, and aren't rates of growth or etching.", "tables": [{"of": "From the path's start over the saddle. The molecule can desorb instead, so this doesn't rank gases by how readily they react. The products lie above this saddle, so the whole step can be far slower.", "rates": [{"celsius": 100, "log10_per_second": {"r²SCAN+rVV10": 11.0, "HSE06-D3(BJ)": 10.3, "rev-vdW-DF2": null, "RPBE": null}}, {"celsius": 200, "log10_per_second": {"r²SCAN+rVV10": 11.3, "HSE06-D3(BJ)": 10.8, "rev-vdW-DF2": null, "RPBE": null}}, {"celsius": 300, "log10_per_second": {"r²SCAN+rVV10": 11.5, "HSE06-D3(BJ)": 11.1, "rev-vdW-DF2": null, "RPBE": null}}, {"celsius": 400, "log10_per_second": {"r²SCAN+rVV10": 11.6, "HSE06-D3(BJ)": 11.3, "rev-vdW-DF2": null, "RPBE": null}}]}, {"of": "Backwards from the path's end over the saddle. The molecule can desorb instead, so this doesn't rank gases by how readily they react.", "rates": [{"celsius": 100, "log10_per_second": {"r²SCAN+rVV10": 9.8, "HSE06-D3(BJ)": 9.5, "rev-vdW-DF2": null, "RPBE": null}}, {"celsius": 200, "log10_per_second": {"r²SCAN+rVV10": 10.1, "HSE06-D3(BJ)": 9.8, "rev-vdW-DF2": null, "RPBE": null}}, {"celsius": 300, "log10_per_second": {"r²SCAN+rVV10": 10.3, "HSE06-D3(BJ)": null, "rev-vdW-DF2": null, "RPBE": null}}]}]}, "notes": ["HSE06-D3(BJ)'s exact exchange is on VASP's coarser grid (PRECFOCK = Fast). "], "states": {"about": "All of these are r²SCAN+rVV10's, unless a key names another method. An atom's number is its place in the cell, and a bonded neighbour is any atom within about 1.3 times the sum of the covalent radii, which at a saddle can be a mere contact. Energies count from the surface before the step, with any arriving gas far away. An imaginary wavenumber is from DFT's curvature along a direction that the optimiser's model gave, so its size is roughly a lower limit. Stiff vibrations are the harmonic ones above 1300 cm⁻¹, of the atoms around the reacting bonds alone. An atom's moment is that within its Voronoi cell. A slab's gap and edges are those of the whole thin slab at its k-points, surface states and underside included, so they aren't the material's own. Where a molecule has no bound empty level, its LUMO is a state of its box. The dipole is the whole cell's, and is positive where its positive end is on top. Bader's charges are from VASP's smooth valence density, in basins that critic2 found, and in tests lay up to 0.23 e from those of our DFT code (about 6% of Si's, and 10% of H's). ", "in_order": [{"state": "the surface before the step", "is": "a minimum", "lengths_Å": {"Ga112–C113": 1.95}, "bonded_neighbours_Å": {"Ga112": "O98 1.88, O104 2.24, C113 1.95, C117 1.95", "C113": "H116 1.09, H115 1.09, H114 1.09, Ga112 1.95"}, "bader_charges_e": {"Ga112": 1.48, "C113": -0.39}, "gap_eV": {"r²SCAN+rVV10": 5.27, "HSE06-D3(BJ)": 6.05}, "band_edges_from_the_vacuum_eV": {"r²SCAN+rVV10": {"highest_filled": -6.75, "lowest_empty": -1.49}, "HSE06-D3(BJ)": {"highest_filled": -7.37, "lowest_empty": -1.32}}, "dipole_e_Å": 0.03}, {"state": "the arriving gas", "is": "a molecule of HO", "stiff_vibrations_per_cm": [3693], "bonded_neighbours_Å": {"O121": "H122 0.97"}, "bader_charges_e": {"O121": -0.61}, "moments_muB": {"molecule": 1.0, "O121": 0.95}, "homo_lumo_gap_eV": {"r²SCAN+rVV10": 2.33, "HSE06-D3(BJ)": 4.09}}, {"state": "the path's start", "is": "a minimum", "energy_eV": -1.73, "lengths_Å": {"Ga112–O121": 1.85, "Ga112–C113": 1.95}, "bonded_neighbours_Å": {"Ga112": "O98 1.78, O121 1.85, C113 1.95, C117 2.32", "C113": "H114 1.09, H115 1.09, H116 1.09, Ga112 1.95", "O121": "H122 0.96, Ga112 1.85"}, "bader_charges_e": {"Ga112": 1.59, "C113": -0.36, "O121": -1.28, "sum over the atoms from the gas": -0.64}, "moments_muB": {"cell": 1.0, "C117": 0.58}, "gap_eV": {"r²SCAN+rVV10": 2.3, "HSE06-D3(BJ)": 3.11}, "dipole_e_Å": 0.77, "other_bonds_since_the_reactants": "O104–Ga112 parted"}, {"state": "the saddle", "is": "a saddle", "energy_eV": -1.63, "lengths_Å": {"Ga112–O121": 1.86, "Ga112–C113": 2.1}, "angles_deg": {"C113–Ga112–O121": 111}, "bonded_neighbours_Å": {"Ga112": "O98 1.78, O121 1.86, C117 2.02, C113 2.10", "C113": "H114 1.08, H115 1.09, H116 1.09, Ga112 2.10", "O121": "H122 0.96, Ga112 1.86"}, "bader_charges_e": {"Ga112": 1.58, "C113": -0.22, "O121": -1.28}, "moments_muB": {"cell": 1.0, "C113": 0.38, "C117": 0.28}, "gap_eV": {"r²SCAN+rVV10": 1.5, "HSE06-D3(BJ)": 2.35}, "dipole_e_Å": 0.84, "other_bonds_since_the_reactants": "O104–Ga112 parted"}, {"state": "the path's end", "is": "a minimum", "energy_eV": -1.72, "lengths_Å": {"Ga112–O121": 1.86, "Ga112–C113": 2.86}, "bonded_neighbours_Å": {"Ga112": "O98 1.80, O121 1.86, O105 2.22, C117 1.93", "C113": "H115 1.08, H116 1.08, H114 1.08", "O121": "H122 0.96, Ga112 1.86"}, "bader_charges_e": {"Ga112": 1.68, "C113": -0.1, "O121": -1.3}, "moments_muB": {"cell": 1.0, "C113": 0.69}, "gap_eV": {"r²SCAN+rVV10": 3.26, "HSE06-D3(BJ)": 3.99}, "dipole_e_Å": 0.4, "other_bonds_since_the_reactants": "O105–Ga112 formed, and O104–Ga112 parted"}, {"state": "the surface after the step", "is": "a minimum", "lengths_Å": {"Ga112–O121": 1.86}, "stiff_vibrations_per_cm": [1441, 1456, 3038, 3126, 3142, 3772, 3833], "bonded_neighbours_Å": {"Ga112": "O98 1.80, O121 1.86, O105 2.13, C117 1.93", "O121": "H122 0.96, Ga112 1.86"}, "bader_charges_e": {"Ga112": 1.7, "O121": -1.31}, "gap_eV": {"r²SCAN+rVV10": 5.98, "HSE06-D3(BJ)": 6.8}, "band_edges_from_the_vacuum_eV": {"r²SCAN+rVV10": {"highest_filled": -7.3, "lowest_empty": -1.32}, "HSE06-D3(BJ)": {"highest_filled": -8.02, "lowest_empty": -1.23}}, "dipole_e_Å": 0.29, "other_bonds_since_the_reactants": "O105–Ga112 formed, and O104–Ga112 parted"}, {"state": "the leaving gas", "is": "a molecule of CH₃", "stiff_vibrations_per_cm": [1392, 1394, 3105, 3290, 3291], "bonded_neighbours_Å": {"C113": "H115 1.08, H114 1.08, H116 1.08"}, "bader_charges_e": {"C113": -0.07}, "moments_muB": {"molecule": 1.0, "C113": 0.73}, "homo_lumo_gap_eV": {"r²SCAN+rVV10": 3.83, "HSE06-D3(BJ)": 4.4}}]}, "structures": {"about": "Positions in Å of the reacting groups and the atoms that hold them, with the vacuum along +z. The slab is periodic in its plane, so two bonded atoms may be printed a cell apart. The minima and saddles are r²SCAN+rVV10's.", "the path's start": "O98 1.17 11.33 13.78; O105 1.29 14.89 14.34; Ga112 0.59 11.55 15.45; C113 0.26 10.11 16.71; H114 0.36 10.44 17.74; H115 0.96 9.29 16.52; H116 -0.77 9.76 16.54; C117 2.55 12.51 16.25; O121 -0.46 13.08 15.43; H122 -0.72 13.35 16.32", "the saddle": "O98 1.17 11.33 13.77; O105 1.29 14.86 14.33; Ga112 0.85 11.79 15.46; C113 0.24 10.06 16.48; H114 0.06 10.32 17.52; H115 1.04 9.35 16.32; H116 -0.67 9.86 15.90; C117 2.48 12.31 16.53; O121 -0.49 13.08 15.44; H122 -0.69 13.39 16.33", "the path's end": "O98 1.21 11.48 13.73; O105 1.10 14.63 14.18; Ga112 1.08 12.62 15.12; C113 0.16 10.18 16.30; H114 0.00 10.43 17.35; H115 1.10 9.74 15.99; H116 -0.69 10.14 15.63; C117 2.51 12.80 16.42; O121 -0.67 13.17 15.44; H122 -1.03 12.81 16.25"}, "notes_on_the_results": {"doubts": ["In the path's start the surface's own atoms have moments of 0.9 μB in all, where they had almost none. So an electron has already passed, or a bond has opened, and any value that counts from that state isn't from the unreacted gas.", "The radical takes a hydrogen bond from a surface OH at the path's start and at its top saddle. "]}, "run_times": ["search for the lowest product with the learned potential PET-MAD and D3(BJ), 2 runs (122 to 125 atoms): 592 to 633 s each on 16 vCPUs (AMD EPYC, Intel Xeon).", "first guesses at the step's saddles with the learned potential PET-MAD and D3(BJ) (125 atoms): 324 s on 16 vCPUs (Intel Xeon).", "relaxations with a learned potential, and not DFT (120 atoms): 46 s on one shared H100.", "checks of the proposed structures with the learned potential PET-MAD and D3(BJ) (125 atoms): 81 s on 8 vCPUs (AMD EPYC).", "search for the step's paths with the learned potential PET-MAD and D3(BJ) (122 atoms): 3,422 s on 16 vCPUs (Intel Xeon).", "single points of a molecule or a capped cluster in HSE06-D3(BJ), ωB97M-V, r²SCAN+rVV10, in a triple-zeta basis, in PySCF, 2 runs (2 to 23 atoms): 20 to 221 s each on 8 vCPUs (AMD EPYC, Intel Xeon)."]}